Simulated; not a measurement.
{"formula": "NbVS4", "space_group": "Pm", "property": "effective masses", "method": {"name": "r²SCAN+rVV10 without spin–orbit coupling or phonons, as the bare bands' conductivity masses, averaged over each edge's carriers at 300 K", "program": "The DFT code and BoltzTraP2 26.3.1"}, "notes": ["The layers lie in the ab plane.", "A carrier's mass is the harmonic mean over directions.", "The distance to the next band is the least at one k-point, among the states within 0.1 eV of the edge.", "The moments are held in their order, which a real crystal may have lost at 300 K. Another order, even of nearly the same energy, can halve or double a heavy mass.", "The remaining notes are on the crystal's structure and ground state.", "Without a U, the gap in r²SCAN+rVV10 of a compound with moments on an open d shell can be several times too narrow.", "r²SCAN+rVV10 can choose the wrong magnetic order, or give one to a crystal that really has none."], "caution": "Some of these results are doubtful; see the notes after them.", "values": {"electron_mass_mₑ": 4.7, "electron_masses_by_direction_mₑ": {"along b": 3.0, "at 8° from the normal to the bc plane": 3.8, "at 8° from c": 24}, "electron_mass_within_layers_mₑ": 3.4, "electron_density_of_states_mass_mₑ": 6.7, "effective_density_of_conduction_states_at_300_K_per_cm3": 4.4e+20, "distance_to_the_next_conduction_band_of_its_spin_eV": 0.1, "hole_mass_mₑ": 3.0, "hole_masses_by_direction_mₑ": {"at 7° from c": 2.0, "along b": 3.0, "at 7° from the normal to the bc plane": 6.2}, "hole_mass_within_layers_mₑ": 3.9, "hole_density_of_states_mass_mₑ": 4.8, "effective_density_of_valence_states_at_300_K_per_cm3": 2.6e+20, "distance_to_the_next_valence_band_of_its_spin_eV": 0.02}, "structure": {"cell": {"a": 5.652, "b": 3.274, "c": 6.374, "beta": 107.37}, "sites": [["Nb", "1a", 0, 0, 0], ["V", "1b", 0.4978, 0.5, 0.0003], ["S", "1a", 0.2561, 0, 0.753], ["S", "1a", 0.4228, 0, 0.2478], ["S", "1b", 0.7371, 0.5, 0.748], ["S", "1b", 0.9079, 0.5, 0.2538]], "relaxed_in": "r²SCAN+rVV10", "starting_structure": "a calculated one from the Open Quantum Materials Database"}, "ground_state": {"method": "r²SCAN+rVV10", "program": "dft", "energy_above_hull_meV_per_atom": 39, "magnetic_order": "antiferromagnetic"}, "notes_on_the_results": {"notes": ["The gap of these bands, 0.43 eV, is well under HSE06's, 1.02, but HSE06 can overstate the gaps of such compounds, so either may be the nearer.", "The real crystal may be a metal, without these band edges.", "The magnetic cell is twice as large as the crystal's primitive cell. That folds the bands, so the next band can be the same one, brought from another wavevector.", "The remaining notes are on the crystal's structure and ground state.", "The crystal's relaxation began in space group Amm2 with 6 atoms in the primitive cell, and didn't keep that symmetry."], "on_the_method": {"known_error": "We have no test on magnets or on bands as narrow as its electrons', whose masses depend strongly on the functional, and whose real carriers often hop as small polarons."}}, "run_times": {"this_property": ["r²SCAN+rVV10 single point with band energies, 7 runs (12 atoms, 384 k-points, spin-polarised): from 18 s (bands at 2 k-points) to 76 s (bands at 320 k-points) on 16 vCPUs (AMD EPYC), summing to 4.4 min.", "BoltzTraP2, band interpolation and Boltzmann transport (12 atoms, 12 bands, 595 irreducible k-points): 33 s on 4 vCPUs (Intel Xeon).", "Together these used 73 vCPU-minutes."]}}